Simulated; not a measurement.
{"formula": "Ba3SnNb2O9", "space_group": "P-3m1", "property": "elastic stiffness", "method": {"name": "r²SCAN, from the stresses under strains of about 1% with the atoms relaxed, at 0 K", "program": "dft", "known_error": "In our tests of r²SCAN on semiconductors and insulators without moments, the bulk modulus was typically 6% from the measured one (167 crystals), and the shear modulus 4%, mostly too high (57)."}, "notes": ["The constants are the independent ones, in Voigt's notation, with x along a and y in the plane of a and b.", "The first three moduli are a polycrystal's, as Hill's means of Reuss's and Voigt's bounds, and they give the sound speeds and the Debye temperature. The hydrostatic bulk modulus is a single crystal's, in the limit of zero pressure. The minimum conductivity is Cahill's estimate of what vibrations alone would carry in the same solid fully disordered, at high temperature, and isn't the crystal's.", "An elastically stable crystal can still have unstable vibrations.", "The values leave out spin–orbit coupling.", "The remaining notes are on the crystal's structure and ground state.", "The gap in r²SCAN is typically 20 to 30% too narrow, by our tests."], "values": {"bulk_modulus_GPa": 104, "shear_modulus_GPa": 45.3, "young_modulus_GPa": 119, "poisson_ratio": 0.31, "elastically_stable": true, "elastic_constants_GPa": {"C11": 192, "C12": 73.5, "C13": 70.7, "C33": 136, "C44": 36.0, "C14": -0.8}, "density_g_per_cm3": 6.16, "hydrostatic_bulk_modulus_GPa": 102, "bulk_modulus_bounds_GPa": [102, 105], "shear_modulus_bounds_GPa": [44.0, 46.5], "universal_anisotropy_index": 0.31, "bulk_over_shear_modulus": 2.29, "young_moduli_along_x_y_z_GPa": [146, 146, 97.8], "linear_compressibilities_along_x_y_z_per_TPa": [2.5, 2.5, 4.78], "longitudinal_sound_speed_km_per_s": 5.16, "transverse_sound_speed_km_per_s": 2.71, "mean_sound_speed_km_per_s": 3.03, "debye_temperature_K": 362, "minimum_lattice_thermal_conductivity_W_per_m_K": 0.95}, "structure": {"cell": {"a": 5.915, "c": 7.655}, "sites": [["Ba", "1a", 0, 0, 0], ["Ba", "2d", "1/3", "2/3", 0.3035], ["Sn", "1b", 0, 0, 0.5], ["Nb", "2d", "1/3", "2/3", 0.8342], ["O", "3e", 0.5, 0, 0], ["O", "6i", 0.1746, 0.8254, 0.7045]], "relaxed_in": "r²SCAN", "starting_structure": "a calculated one from the Alexandria database"}, "ground_state": {"method": "r²SCAN", "program": "dft", "energy_above_hull_meV_per_atom": 123, "magnetic_order": "none"}, "run_times": {"this_property": ["r²SCAN relaxation in a fixed cell for the elastic constants, 5 runs (15 atoms, 100 k-points): from 7 s (3 steps) to 15 s (6 steps) on 16 vCPUs (AMD EPYC), summing to 59 s."]}}